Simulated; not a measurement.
{"formula": "AgCuHgSiS4", "space_group": "I-4", "property": "surface energy and band edges", "of": {"face": "(1 0 1)", "terminations": ["half a plane of Hg, with S at 0.89 Å beneath it as cut", "half a plane of Hg, with S at 0.71 Å beneath it as cut"]}, "method": {"name": "r²SCAN on a slab, with HSE06 for the band edges that are marked so", "program": "dft", "known_error": "In our tests on ten faces, ionisation energies were on average 0.4 eV off in HSE06 and 0.8 in r²SCAN, and up to 1.1 and 1.7 too low (MgO), and seven faces' affinities 0.3 and 0.4 eV off on average, and up to 0.9 and 1.2; the surface energy is untested."}, "notes": ["The cut leaves half of one plane on each side, and a face that ends in a whole plane can have very different values.", "The cut breaks 6.0 Hg–S (2.60 Å), 3.0 Ag–S (2.53 Å) and 3.0 Cu–S (2.29 Å) bonds per nm², for the two new faces together.", "The slab's two sides differ, so its energy and stress are their means, and any pair of numbers is in the order of the terminations.", "The slab is bare and stoichiometric. A learned potential (PET-OMat) chose its cut and starting positions, from which r²SCAN relaxed it, with its middle held. A reconstruction may have been missed.", "The values leave out spin–orbit coupling.", "The remaining notes are on the crystal's structure and ground state.", "r²SCAN puts Cu's and Ag's filled d levels too high, so such a compound's gap is typically 0.6 to 1.1 eV too narrow, and can close."], "caution": "Some of these results are doubtful; see the notes after them.", "values": {"mean_surface_energy_J_per_m2": 0.38, "ionisation_energy_eV": [5.34, 5.22], "electron_affinity_eV": [4.72, 4.6], "ionisation_energy_hse06_eV": [5.92, 5.8], "electron_affinity_hse06_eV": [4.46, 4.34], "mean_tensile_surface_stress_averaged_over_directions_N_per_m": -0.2, "outer_atoms_move_out_from_slab_middle_A": [{"Hg": -1.01}, {"Hg": -1.03}]}, "structure": {"cell": {"a": 5.574, "c": 10.657}, "sites": [["Ag", "2a", 0, 0, 0], ["Cu", "2b", 0, 0, 0.5], ["Hg", "2c", 0, 0.5, 0.25], ["Si", "2d", 0, 0.5, 0.75], ["S", "8g", 0.197, 0.2662, 0.6277]], "relaxed_in": "r²SCAN", "starting_structure": "a calculated one from the Open Quantum Materials Database", "slab": {"atoms": 80, "thickness_A": 24.7, "surface_cell": {"a": 6.63, "b": 10.3, "gamma": 100.9}}}, "ground_state": {"method": "r²SCAN", "program": "dft", "energy_above_hull_meV_per_atom": 7, "magnetic_order": "none"}, "notes_on_the_results": {"notes": ["Relaxing moves Hg atoms by up to 1.2 Å, so the values are of a face that has rearranged, and may no longer end as it was cut.", "Another cut of this face, which the learned potential puts about as low or lower, wasn't calculated to the end or failed a check."]}, "run_times": {"this_property": ["The learned potential PET-OMat, first guess at the structure, which DFT may not use (8 atoms): 9 s on 4 vCPUs (AMD EPYC).", "The learned potential PET-OMat, screening and relaxations of candidate slabs, 3 runs (at most 128 atoms): from 60 s (1 face) to 5.8 min (14 faces) on 16 vCPUs (Intel Xeon), summing to 8.2 min.", "r²SCAN single point, 24 runs: from 15 s (16 atoms, 105 k-points) to 12 min (96 atoms, 35 k-points, cell with vacuum) on 16 vCPUs (AMD EPYC), summing to 45 min.", "r²SCAN single point, 4 runs: from 21 s (24 atoms, 9 k-points, cell with vacuum) to 50 s (16 atoms, 132 k-points) on 4 vCPUs (AMD EPYC), summing to 1.9 min.", "r²SCAN relaxation in a fixed cell, 8 runs (cell with vacuum): from 14 s (24 atoms, 16 k-points, 5 steps) to 3.9 min (96 atoms, 6 k-points, 10 steps) on 16 vCPUs (AMD EPYC), summing to 12 min.", "r²SCAN single point with band energies, 4 runs (cell with vacuum): from 57 s (32 atoms, 36 k-points, bands at 38 k-points) to 4.5 min (96 atoms, 12 k-points, bands at 17 k-points) on 16 vCPUs (AMD EPYC), summing to 9.8 min.", "r²SCAN single point with band energies, 2 runs (8 atoms, bands at 1 k-point): 7 s (5×5×5 k-mesh) and 8 s (128 k-points) on 4 vCPUs (AMD EPYC).", "HSE06 single point with band energies (8 atoms, 5×5×5 k-mesh, bands at 2 k-points): 35 s on 16 vCPUs (AMD EPYC).", "HSE06 single point, 3 runs (cell with vacuum): from 3.8 min (24 atoms, 9 k-points) to 24 min (48 atoms, 6 k-points) on 16 vCPUs (AMD EPYC), summing to 38 min.", "HSE06 single point (64 atoms, 6 k-points, cell with vacuum): 52 min on 32 vCPUs (AMD EPYC).", "Together these used 58 vCPU-hours.", "These runs were for 5 cuts of its faces together."]}}